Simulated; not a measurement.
{"formula": "Ga2VO4", "space_group": "Imma", "property": "relaxed structure and formation energy", "method": {"name": "r²SCAN", "program": "dft", "known_error": "On oxides and halides in our tests, it missed measured formation enthalpies by 0.07 eV per atom and volumes by 1% on average. Its competing phases and elements may have used any of our builds. Put on one zero, their energies agreed within 0.13 meV per atom in nine of ten, but about one magnetic run in fifty ended in another state."}, "notes": ["A learned potential took the relaxation's first steps, and DFT finished it. No distortion of lower symmetry was looked for, except any that an order of spins or orbitals brings, so the crystal may be unstable against one.", "The hull is built from a list of measured and predicted phases of these elements, in the same method. Most of those were relaxed by a learned potential and then loosely by DFT, which in a few left the potential's cell as it was.", "In our tests the cohesive energies of 22 transition metals missed by 0.4 eV per atom on average, and a compound carries its elements' errors in proportion.", "The states at the Fermi level are averaged over about 0.1 eV.", "A label such as Ga1 counts that element's sites, in the structure's order.", "The formation energy is relative to α-Ga, bcc V and O₂ molecules.", "Our list of phases has no other structure of this formula, so none was compared.", "Without a U, r²SCAN can turn an insulating oxide or halide with moments into a metal.", "r²SCAN can give a metal moments that are too large, or that the real one lacks, and can choose the wrong order."], "values": {"formation_energy_eV_per_atom": -2.138, "energy_above_hull_meV_per_atom": 73, "cohesive_energy_eV_per_atom": 5.24, "band_gap_eV": 0.0, "states_at_fermi_level_per_eV_per_atom": 0.11, "unenhanced_sommerfeld_coefficient_mJ_per_K2_per_mol_of_atoms": 0.27, "density_g_per_cm3": 5.8, "volume_Å3_per_atom": 10.41, "magnetic_order": "antiferromagnetic", "kind_of_order_is_decided_in_this_method": true, "net_moment_μB_per_formula_unit": 0.0, "dimensions_of_bonding": 3, "is_polar": false, "nearest_neighbours_Å": {"Ga–O": 1.86, "V–O": 2.09}, "neighbours": {"Ga1": "6 O (2 at 1.97 and 4 at 2.03 Å) [GaO₆ octahedron, angles 84 to 96°]", "Ga2": "4 O (2 at 1.86 and 2 at 1.90 Å) [GaO₄ tetrahedron]", "V": "6 O (4 at 2.09 and 2 at 2.10 Å) [VO₆ octahedron, angles 85 to 95°]", "O1": "2 Ga at 1.86 and 1.97 Å and 2 V at 2.09 Å", "O2": "3 Ga (1 at 1.90 and 2 at 2.03 Å) and 1 V at 2.10 Å"}, "shortest_distances_of_other_pairs_Å": {"V–V": 2.87, "Ga–V": 2.96, "Ga–Ga": 3.02}, "lowest_mixture_of_other_formulas": [{"formula": "GaV2O4", "space_group": "I4_1/amd", "share_of_atoms": 0.5, "formation_energy_eV_per_atom": -2.424, "structure_is_by_analogy": true}, {"formula": "Ga2O3", "space_group": "C2/m", "share_of_atoms": 0.357, "formation_energy_eV_per_atom": -2.087, "structure_is_from": "the Materials Project"}, {"formula": "GaO", "space_group": "Pbca", "share_of_atoms": 0.143, "formation_energy_eV_per_atom": -1.769, "structure_is_from": "our own calculations"}], "energy_above_that_mixture_meV_per_atom": 73}, "structure": {"cell": {"a": 5.734, "b": 6.034, "c": 8.425}, "sites": [["Ga", "4a", 0, 0, 0], ["Ga", "4e", 0, 0.25, 0.6347], ["V", "4c", 0.25, 0.25, 0.25], ["O", "8h", 0, -0.0012, 0.2341], ["O", "8i", 0.2356, 0.25, 1.0005]], "relaxed_in": "r²SCAN", "before_relaxation": {"source": "a calculated one from the Alexandria database", "space_group": "Imma", "cell": {"a": 5.943, "b": 6.086, "c": 8.544}, "sites": [["Ga", "4a", 0, 0, 0], ["Ga", "4e", 0, 0.25, 0.6325], ["V", "4c", 0.25, 0.25, 0.25], ["O", "8h", 0, 0.0017, 0.2361], ["O", "8i", 0.234, 0.25, 0.9995]]}}, "notes_on_the_results": {"notes": ["Through its 6 O, Ga1 shares edges with 2 Ga and 4 V, and corners with 6 Ga (Ga–O–Ga 122 to 127°). Through its 4 O, Ga2 shares corners with 6 Ga (Ga–O–Ga 122 to 127°) and 6 V. Through its 6 O, V shares edges with 4 Ga and 2 V, and corners with 6 Ga.", "It has no gap, as the valence and conduction bands overlap, by at least 0.28 eV."]}, "run_times": {"relaxation_and_ground_state": ["The learned potential PET-OMat, first guess at the structure, which DFT may not use (14 atoms): 7 s on 4 vCPUs (Intel Xeon).", "r²SCAN single point, 9 runs: from 4 s (14 atoms, 5×5×5 k-mesh, light settings) to 60 s (28 atoms, 288 k-points, spin-polarised) on 4 vCPUs, summing to 3.6 min.", "r²SCAN single point, 6 runs (spin-polarised): from 5 s (28 atoms, 64 k-points, light settings) to 38 s (28 atoms, 288 k-points) on 16 vCPUs (AMD EPYC), summing to 92 s.", "r²SCAN relaxation, 2 runs (spin-polarised, 5 steps): 9 s (14 atoms, 288 k-points) and 37 s (28 atoms, 147 k-points) on 16 vCPUs.", "r²SCAN relaxation (14 atoms, 300 k-points, spin-polarised, 5 steps): 59 s on 4 vCPUs (Intel Xeon 6975P-C).", "r²SCAN relaxation (28 atoms, 150 k-points, spin-polarised, 5 steps): 4 s on one H100 GPU.", "r²SCAN single point with band energies, 3 runs (28 atoms, 288 k-points, spin-polarised): from 28 s (bands at 17 k-points) to 73 s (bands at 165 k-points) on 16 vCPUs (AMD EPYC), summing to 2.2 min.", "Together these used 91 vCPU-minutes and 4 s of an H100."]}}